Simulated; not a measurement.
{"formula": "Cs2PaOBr5", "space_group": "I4mm", "property": "refractive index and optical absorption", "method": {"name": "r²SCAN+rVV10 by independent particles, moved to HSE06's gap, without excitons, local fields, phonons or spin–orbit coupling", "program": "dft", "known_error": "In our tests on 54 crystals with direct gaps over 1.2 eV, it missed the refractive index measured below the gap by 3% on average, while Abbe numbers were about a quarter too high, and absorption near the edge was often only half the measured."}, "notes": ["If p, d or f levels of Pa form a band edge, spin–orbit coupling mixes them, which can brighten a weak or forbidden transition, though not one that parity forbids. r²SCAN+rVV10 misplaces the f levels of Pa, so the transitions from or to them are unreliable.", "The onsets share the error of HSE06's gap. In our three tests on gaps that end in an empty f level, HSE06 without spin–orbit coupling lay 0 to 1.1 eV above the measured optical gap.", "The remaining notes are on the crystal's structure and ground state.", "Few compounds of Pa have been made, so a missing competing phase is likelier than usual.", "Where empty 5f levels set the gap, that in r²SCAN+rVV10 can be far narrower than a hybrid functional's, and we haven't tested it against measurement.", "With spin–orbit coupling a gap in r²SCAN+rVV10 is usually too narrow, so it needn't be nearer the real one than the gap without."], "caution": "Some of these results are doubtful; see the notes after them.", "values": {"refractive_index_at_long_wavelengths": 1.78, "electronic_permittivity": 3.17, "refractive_index_at_589_nm": 1.82, "refractive_index_at_589_nm_by_polarisation": {"across c": 1.82, "along c": 1.81}, "birefringence_at_long_wavelengths": 0.001, "birefringence_at_589_nm": 0.003, "abbe_number": 30, "onset_of_direct_absorption_at_1_per_μm_eV": 4.59, "onset_above_band_gap_eV": 0.19, "onset_of_direct_absorption_at_10_per_μm_eV": 4.74, "direct_absorption_at_589_nm_per_μm": 0, "efficiency_of_an_ideal_solar_cell_0.5_μm_thick_by_direct_absorption_percent": 0.0}, "structure": {"cell": {"a": 7.815, "c": 10.512}, "sites": [["Cs", "4b", 0, 0.5, 0], ["Pa", "2a", 0, 0, 0.236], ["O", "2a", 0, 0, 0.062], ["Br", "2a", 0, 0, 0.5002], ["Br", "8c", 0.2547, 0.2547, 0.2512]], "relaxed_in": "r²SCAN+rVV10", "starting_structure": "a calculated one from the Alexandria database"}, "ground_state": {"method": "r²SCAN+rVV10", "program": "dft", "energy_above_hull_meV_per_atom": 27, "magnetic_order": "none"}, "notes_on_the_results": {"notes": ["Every transition is moved up by 1.30 eV, which makes the least direct gap 4.41 eV, as in HSE06. That is also its band gap, to within 0.02 eV.", "The transition across r²SCAN+rVV10's least direct gap, at Γ, is forbidden or nearly so: its Kane energy 2|p|²/m is under 0.01 eV. The first transition at that point whose mean Kane energy is 1 eV or more lies 0.68 eV higher.", "The polarisations' onsets lie close together: their spread, from where one reaches 1 per μm to where all do, is 0.05 eV.", "Up to 11 eV, the mean ε₂, smoothed by 0.1 eV, has 5 peaks, of which the lowest in energy and the most prominent are 1.7 at 5.2 eV, 1.9 at 6.1 eV, 2.4 at 6.8 eV and 4.5 at 9.1 eV.", "Spin–orbit coupling, which is left out, narrows the least direct gap by 0.24 eV, and may move the onsets by as much."]}, "run_times": {"this_property": ["HSE06 single point with band energies (9 atoms, 16 k-points, bands at 3 k-points): 67 s on 16 vCPUs (Intel Xeon).", "r²SCAN+rVV10 single point with independent-particle optics (9 atoms, 75 k-points, 103 bands, k·p interpolation between the k-points): 62 s on 4 vCPUs (Intel Xeon).", "r²SCAN+rVV10 single point with independent-particle optics (9 atoms, 75 k-points, 1 k-point for the optics, 35 empty bands): 53 s on 4 vCPUs (Intel Xeon).", "Together these used 26 vCPU-minutes."]}}